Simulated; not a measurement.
{"formula": "LiZnPO4", "space_group": "Pna2_1", "property": "second-order optical susceptibility", "method": {"name": "r²SCAN perturbation theory to third order, for the electrons at low frequency with the ions held", "program": "The DFT code, with our own scripts for the figures over directions", "known_error": "In our tests on 17 crystals with gaps over 1.5 eV in r²SCAN, a main entry was typically 15% from the one measured with infrared light and at worst 3 times it, in NaNO₂, and small entries were far rougher."}, "notes": ["The response has local fields but no excitons, and keeps r²SCAN's own gap, which is about 4.9 eV on its k-mesh, though a mesh can miss the band edges.", "d is half of χ⁽²⁾, in Voigt's notation with x, y and z along a, b and c. Symmetry, and Kleinman's at low frequency, gives the entries that aren't listed, and all change sign in the inverted crystal.", "A powder's d is Kurtz and Perry's root mean square over orientations, which ignores phase matching. The largest d is a size, without its sign.", "Miller's ratio is the powder's d over the cube of the mean linear susceptibility.", "A direction in square brackets is a lattice vector's.", "r²SCAN can make the gap of an oxide of Zn far too narrow and the electrons' response too large, as in our tests it made ZnO's d₃₃ three times what Zu et al. (arXiv:2304.14532) measured.", "The remaining notes are on the crystal's structure and ground state.", "The gap in r²SCAN is typically 20 to 30% too narrow, by our tests."], "structure": {"cell": {"a": 10.007, "b": 4.96, "c": 6.652}, "sites": [["Li", "4a", 0.1546, 0.1848, 0], ["Zn", "4a", 0.1551, 0.1851, 0.5004], ["P", "4a", 0.0935, 0.6833, 0.7502], ["O", "4a", 0.0559, 0.2433, 0.2519], ["O", "4a", 0.1143, 0.3749, 0.7492], ["O", "4a", 0.1594, 0.7988, 0.5588], ["O", "4a", 0.1603, 0.8003, 0.94]], "relaxed_in": "r²SCAN", "starting_structure": "a calculated one from the Materials Project"}, "values": {"powder_d_pm_per_V": 0.57, "largest_d_with_pump_and_harmonic_polarised_alike_pm_per_V": 0.83, "light_polarised_for_that_d": "along [021]", "d_pm_per_V": {"d32": 0.72, "d31": -0.63, "d33": -0.03}, "refractive_indices_for_light_polarised": {"along a": 1.611, "along b": 1.613, "along c": 1.601}, "miller_ratio_pm_per_V": 0.143}, "ground_state": {"method": "r²SCAN", "program": "dft", "energy_above_hull_meV_per_atom": 0, "magnetic_order": "none"}, "run_times": {"this_property": ["r²SCAN DFPT Raman tensors and χ⁽²⁾ with their ground state (28 atoms, 24 k-points, further k-points of its own for the field's response): 84 s on 16 vCPUs (Intel Xeon)."]}}